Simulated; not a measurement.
{"material": "amorphous Fe₆₅Nb₂₀B₁₅", "nominal_atomic_percent": {"B": 15.0, "Fe": 65.0, "Nb": 20.0}, "how_its_cells_were_made": "The learned potential PET-OMat-S 1.0 cooled 4 melts of about 100 atoms (starting temperature 3100 to 3600 K) at 86 to 100 K/ps, with its pressure corrected to DFT's, to 45% of their starting temperature, and then to 300 K in a few ps. VASP, in r²SCAN at one k-point, with collinear spin from a ferromagnetic start, then relaxed each glass's atoms and volume at 0 K. So fast a quench leaves more disorder than a real glass has, and the composition may really crystallise or unmix.", "cell": "Number 4 of 4. One cell's values scatter about the glass's.", "atoms_in_the_cell": {"B": 15, "Fe": 67, "Nb": 21}, "structure": {"method": "A learned potential's quench, relaxed in r²SCAN by VASP.", "cubic_cell_side_angstrom": 10.792, "positions_angstrom": {"B": [[1.67, 8.45, 3.33], [10.57, 10.6, 2.69], [6.94, 5.42, 1.15], [9.88, 3.78, 5.47], [6.37, 4.53, 4.74], [10.29, 2.62, 10.46], [7.44, 10.48, 8.99], [0.26, 5.9, 2.07], [4.73, 1.75, 3.31], [7.13, 2.04, 0.87], [5.85, 10.65, 5.75], [6.51, 9.63, 2.03], [8.86, 3.2, 2.49], [3.78, 9.81, 0.46], [10.22, 0.75, 6.04]], "Fe": [[3.33, 0.41, 2.38], [8.14, 3.45, 4.39], [3.56, 2.74, 1.78], [2.17, 1.39, 8.25], [0.56, 7.32, 6.68], [5.74, 6.35, 10.45], [1.84, 7.15, 1.8], [6.09, 3.87, 10.43], [9.56, 5.94, 5.64], [1.41, 6.06, 8.71], [1.77, 4.45, 2.68], [6.41, 0.93, 7.51], [5.28, 10.22, 9.5], [8.39, 3.5, 0.44], [1.22, 4.44, 5.07], [4.37, 2.05, 9.22], [10.39, 7.04, 0.17], [8.12, 0.74, 5.07], [1.68, 0.56, 5.76], [6.83, 1.65, 9.72], [8.49, 9.96, 2.9], [2.75, 8.14, 7.73], [2.97, 0.94, 0.02], [5.45, 6.67, 2.03], [10.47, 4.55, 7.32], [5.94, 10.64, 3.72], [5.21, 4.95, 6.41], [8.77, 10.61, 7.29], [7.54, 9.31, 5.31], [9.11, 5.56, 1.59], [10.34, 4.63, 9.86], [10.04, 4.75, 3.58], [3.83, 0.22, 4.7], [8.39, 3.63, 8.82], [1.9, 3.88, 7.93], [7.48, 1.49, 2.85], [2.22, 8.79, 5.33], [5.21, 6.15, 4.27], [5.01, 7.35, 8.07], [0.78, 8.22, 9.22], [1.43, 5.53, 0.26], [10.79, 2.45, 8.53], [7.53, 5.69, 3.37], [6.71, 5.54, 8.36], [3.97, 4.12, 4.09], [8.88, 2.29, 6.74], [7.47, 10.4, 0.31], [5.56, 8.63, 0.45], [9.54, 6.49, 8.42], [8.11, 5.71, 10.24], [6.05, 3.26, 7.9], [2.4, 2.22, 4.03], [6.44, 9.4, 7.37], [6.56, 8.13, 3.51], [0.6, 6.78, 4.1], [10.42, 8.4, 2.32], [7.81, 4.44, 6.48], [1.58, 10.48, 3.58], [8.9, 7.52, 3.99], [1.22, 1.6, 1.81], [0.61, 0.7, 10.11], [10.66, 3.67, 1.48], [9.13, 8.31, 6.96], [2.95, 6.59, 3.82], [9.05, 1.1, 9.34], [2.7, 9.92, 9.38], [0.63, 2.5, 6.26]], "Nb": [[10.31, 1.83, 3.94], [3.52, 2.81, 6.51], [5.95, 2.26, 5.25], [5.35, 0.75, 1.13], [3.3, 7.61, 10.44], [1.92, 3.18, 10.48], [4.02, 8.84, 2.61], [7.87, 7.77, 1.29], [7.11, 6.89, 6.08], [9.43, 1.09, 1.18], [4.03, 4.92, 8.9], [2.88, 5.99, 6.26], [0.58, 10.16, 7.65], [1.42, 9.66, 1.01], [6.12, 3.6, 2.46], [3.82, 5.12, 1.15], [7.37, 8.09, 9.21], [9.55, 9.44, 10.07], [10.36, 9.56, 4.89], [4.75, 8.43, 5.52], [3.86, 10.55, 7.22]]}}, "density": {"method": "The volume that VASP's r²SCAN gave after the learned potential's quench.", "known_error": "Against 31 measured amorphous metals it was 3% high on average, and its root-mean-square error in a change was 9%.", "g_per_cm3": 7.73}}